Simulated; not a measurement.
{"formula": "Co10Ge3O16", "space_group": "R-3m", "property": "orbital make-up of the electronic states", "method": {"name": "r²SCAN+U (U = 2.3 eV on Co), with Löwdin's projections of the states", "program": "our DFT code", "known_error": "In our tests on eleven compounds of Cr to Ni, VASP's U, which acts on other orbitals than our DFT code's, gave the d states 1 to 9 points more of the valence edge, in one made the lowest empty state another band's, and moved the d states' centre up by up to 0.4 eV and the anion's p down by up to 0.6 in the five where those were compared, while another choice of orbitals often changes a share by 10 to 60% of itself."}, "notes": ["Our DFT code projects the states on free atoms' orbitals, made orthogonal by Löwdin's method, and our own script averages over energy, so counts and shares are approximate.", "A shell's centre is the mean energy of the middle 80% of its filled states, over all its element's atoms, and its marks are the means around their 10% and 90% points. Its count includes its share of the bonds, so a formally empty shell has one too.", "What a shell has below the lowest energy that is counted, as in the 2s bands of N, O and F, is left out, so its count can be short.", "Energies are from the valence-band top, and states are counted down to −12 eV, or −17 for Ge 4s. A shell may have gaps between its marks, so its centre is a mean and needn't be a level. Weight in a distant band can pull a mark far out, and the centre too.", "The U lowers the filled states of the shell that it acts on and raises the empty ones, so these figures depend on its size.", "The shares of the highest filled and the lowest empty state are means over any states that are degenerate with them. Those within 0.3 eV can differ, since a flatter band nearby can outweigh that state.", "The remaining notes are on the crystal's structure and ground state.", "In our tests on oxides, the gap in r²SCAN with a U missed measured ones by 0.5 eV on average, and was about as often too wide as too narrow.", "r²SCAN+U can choose the wrong magnetic order, or give one to a crystal that really has none."], "caution": "Some of these results are doubtful; see the notes after them.", "values": {"filled_shells": {"Co 3d": {"electrons_per_atom": 7.2, "centre_eV": -2.74, "lower_mark_eV": -5.6, "upper_mark_eV": -0.5}, "Ge 4s": {"electrons_per_atom": 0.6, "centre_eV": -8.25, "lower_mark_eV": -8.9, "upper_mark_eV": -4.8}, "Ge 4p": {"electrons_per_atom": 0.9, "centre_eV": -5.41, "lower_mark_eV": -6.7, "upper_mark_eV": -2.3}, "O 2p": {"electrons_per_atom": 5.2, "centre_eV": -3.72, "lower_mark_eV": -6.5, "upper_mark_eV": -0.9}}, "shares_within_0.3_eV_of_the_valence_band_top_percent": {"Co 3d": 65, "O 2p": 34, "the rest": 1}, "shares_within_0.3_eV_of_the_conduction_band_bottom_percent": {"Ge 4s": 18, "O 2p": 9, "Co 3d": 6, "Ge 4p": 1, "the rest": 67}, "shares_of_the_highest_filled_state_percent": {"Co 3d": 57, "O 2p": 42, "the rest": 1}, "shares_of_the_lowest_empty_state_percent": {"Ge 4s": 19, "O 2p": 5, "Co 3d": 2, "the rest": 74}, "other_spins_edge_below_the_valence_band_top_eV": 0.06, "other_spins_edge_above_the_conduction_band_bottom_eV": 0.24, "top_and_bottom_have_opposite_spins": true}, "structure": {"cell": {"a": 5.961, "c": 28.994}, "sites": [["Co", "3a", 0, 0, 0], ["Co", "9d", 0.5, 0, 0.5], ["Co", "18h", 0.1633, 0.8367, 0.5853], ["Ge", "3b", 0, 0, 0.5], ["Ge", "6c", 0, 0, 0.311], ["O", "6c", 0, 0, 0.1236], ["O", "6c", 0, 0, 0.3727], ["O", "18h", 0.1496, 0.8504, 0.4622], ["O", "18h", 0.1639, 0.8361, 0.7079]], "relaxed_in": "r²SCAN+U (U = 2.3 eV on Co)", "starting_structure": "a measured one from the Crystallography Open Database"}, "ground_state": {"method": "r²SCAN+U", "program": "our DFT code", "energy_above_hull_meV_per_atom": 0, "magnetic_order": "ferrimagnetic"}, "notes_on_the_results": {"notes": ["The rest of the states lies in shells that aren't named, such as most elements' outer s, or in no orbital, as between the atoms. At the conduction-band bottom it is so large that the named shells are a poor description. Most metals' empty p shells aren't projected on, so their neighbours' counts and shares take in part of that weight.", "The remaining notes are on the crystal's structure and ground state.", "The electrons with a U may settle in several states, and this is the lowest that a search found in this cell."]}, "run_times": {"this_property": ["Our DFT code, r²SCAN+U single point with density of states (29 atoms, 75 k-points, 726-point k-mesh for the density of states, spin-polarised): 2.9 min on 16 vCPUs (AMD EPYC)."]}}